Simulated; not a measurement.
{"step": "MoF5* + H* → MoF4* + HF*", "face": "hexagonal MoSi₂(10-11)", "about": "Part of a network of reactions for the thermal atomic layer deposition of MoSi2 on itself. The slab was cut from the crystal at rev-vdW-DF2's lattice (a = 4.612, c = 6.600 Å), and is 6.8 Å thick, with its lowest 45% of atoms held and Si outermost. In rev-vdW-DF2 it had the lowest surface energy, by only 0.7%, of 24 endings of 6 low-index faces that aren't polar, each in its smallest cell, at chemical potentials midway between those of the film's equilibria with its two neighbouring solids. In rev-vdW-DF2's tests of this slab with Cl, CO and an adatom, a finer k-mesh than the energies' moved an energy of adsorption by up to 0.02 eV (1.5%), a wider cell (where the site was the same) by 0.02 eV (1.3%), and more held layers by 0.03 eV (2.0%), where the percentages are of those energies' mean size. The solid MoSi2 of a cycle's reactions is the usual form, against which this one's static energy is +0.028 eV an atom in rev-vdW-DF2. The film is taken to be this form of the crystal, though it may grow in another, or be amorphous.", "method": "Plane-wave PAW DFT in our DFT code. rev-vdW-DF2 made the structures and vibrations, from starts that learned potentials proposed, and r²SCAN+rVV10, optB88-vdW and RPBE are single points on those structures. optB88-vdW is close kin to rev-vdW-DF2, so their agreement shows little, and RPBE has no dispersion, so it binds large fragments too weakly. A star marks what is adsorbed. Each fragment is alone in its cell on a clean face, where a film that grows is crowded and rough. Energies are electronic, with no zero-point energy unless they say so. The slab is Mo18Si42, with its lowest 27 atoms held, in a cell of 1.07 nm² by 22.5 Å, with a dipole correction. Its k-mesh is 2×2 shifted for structures and 3×3 for energies, which are extrapolated from a Gaussian smearing of 0.2 eV. Each energy had a search for lower electronic states. rev-vdW-DF2's also tested for a magnet, and the other methods have spin only where it found one. Wavenumbers are with the slab held still, so by the reduced mass the stretch of a bond to one of its atoms is too low, by up to about half where that atom is much the lighter. Reactants and products are each at their lowest found, and apart, from runs that aren't among those timed here. For a metal complex that any cycle doses, a whole silane, H2, O2, O3 and N2O, that is only among the forms in which it lands from the gas. Atoms count as bonded within 1.22 times the sum of their covalent radii plus 0.1 Å, and hollows of different stacking aren't told apart.", "search": "The learned potential PET-MAD began 36 scans and 80 guesses with the bonds half made, and refined the lowest, which it also tried at 24 other places. Another learned potential climbed from 32 copies of the lowest tops. DFT tried 1 of the lowest paths, and a lower one may exist. Moves between sites and conformers are taken to be faster than the step. One calculator jumped between all these structures, which is the likely cause of any warning on its trajectory's energy.", "known_errors": ["Against 15 barriers of small molecules on Ru, Rh, Ir and NiAl, derived from measurements (three are those of functionals that match molecular beams, one of them RPBE), the mean absolute error was 0.41 eV (46% of the mean size) in rev-vdW-DF2, 0.50 (55%) in r²SCAN+rVV10, 0.35 (39%) in optB88-vdW and 0.16 (18%) in RPBE. On average rev-vdW-DF2 put the 7 from the gas 0.56 eV (77%) too low, the 5 splittings on the surface 0.29 eV (31%) too low and the 3 recombinations 0.28 eV (22%) too high. In rev-vdW-DF2, 29 differences between them of over 0.2 eV (0.87 on average) were 58% off, and 86% had the right sign. So rev-vdW-DF2 missed our pass mark (0.2 eV and 25%, with differences under 50% off and 85% right in sign). RPBE met it. Trends between faces are barely tested. No measured case had a halogen, a precursor or a large ligand, or was on Mo or a silicide.", "In all 26 whole reactions that were checked against tabulated enthalpies (of metal halides, carbonyls and RuO₄), all four methods put the way from the gaseous precursor to the film too far uphill, by a mean 1.6 to 1.9 eV a molecule (47% to 57% of the mean size). Their spread doesn't show this error, and how it's shared among the steps is unknown.", "A random 162 steps were searched again on PET-MAD alone, about three times as hard and from another seed. In rev-vdW-DF2 its top was over 0.1 eV lower (about 14% of a typical barrier) in 24, and that much higher in 11. Only 10 of the lower ones were converged saddles that lead to the products, and those were at most 0.5 eV lower.", "As a test of the program alone, VASP made r²SCAN+rVV10 single points on the same structures for 1099 steps of smaller fragments without spin. Its barriers differed from our DFT code's by a mean 0.004 eV (0.6% of their mean size), and by at most 0.03."], "outcome": "The top is a saddle that was converged on DFT's forces, with a negative curvature along its mode. DFT relaxations from its two sides gave the structures before and after it. Those could stop at 0.05 eV/Å, so either may be a shelf and no true minimum.", "top_above_the_reactants_eV": {"rev-vdW-DF2": 1.68, "r²SCAN+rVV10": 2.15, "optB88-vdW": 1.77, "RPBE": 1.56, "range": "0.59 eV, 33% of their mean size (0.47 eV without RPBE)"}, "reaction_energy_eV": {"rev-vdW-DF2": 0.84, "r²SCAN+rVV10": 1.28, "optB88-vdW": 0.93, "RPBE": 0.64, "range": "0.64 eV, 69% of their mean size (0.44 eV without RPBE)", "signs": "agree"}, "rates": {"about": "By transition-state theory, at kT/h over the highest in free energy of the top and the two sides, with no tunnelling, diffusion or count of equivalent paths. Where two fragments meet, a constant is per site, and is to be multiplied by both coverages. The adsorbate's atoms vibrate harmonically on a rigid slab, with imaginary modes and those under 50 cm⁻¹ raised to that, which understates the entropy of what is loosely bound.", "°C": [200, 300, 400], "forward": {"rev-vdW-DF2_zero_point_change_to_the_top_eV": -0.08, "rev-vdW-DF2_prefactor_over_the_top_at_300_°C_per_s": "3.2e+13", "log10_rate_constant_per_s": {"rev-vdW-DF2": [-3.7, -0.6, 1.5], "r²SCAN+rVV10": [-8.6, -4.7, -1.9], "optB88-vdW": [-4.6, -1.4, 0.9], "RPBE": [-2.4, 0.4, 2.5], "range": [6.2, 5.1, 4.4], "range_without_RPBE": [4.9, 4.1, 3.4]}}, "backward": {"rev-vdW-DF2_zero_point_change_to_the_top_eV": -0.12, "rev-vdW-DF2_prefactor_over_the_top_at_300_°C_per_s": "4.9e+11", "log10_rate_constant_per_s": {"rev-vdW-DF2": [4.0, 5.4, 6.3], "r²SCAN+rVV10": [3.8, 5.1, 6.1], "optB88-vdW": [4.0, 5.3, 6.3], "RPBE": [3.2, 4.7, 5.7], "range": [0.8, 0.7, 0.6], "range_without_RPBE": [0.2, 0.3, 0.2]}}}, "in_rev-vdW-DF2": {"apart": {"MoF5*": "Mo to 2 Mo and 2 Si; F to 1 Si (×3); F to 1 Mo", "H*": "H to 1 Mo and 1 Si", "MoF4*": "Mo to 2 Mo and 1 Si; F to 1 Si (×3)", "HF*": "no bond to the slab"}, "along_the_path": {"before": {"eV_against_the_top_on_the_structures_mesh": -1.46, "parting_Mo1–F3_Å": 2.22, "forming_F3–H7_Å": 2.27, "bonded": "Mo to 1 Mo and 2 Si; F to 1 Si (×3); H to 1 Mo"}, "top": {"eV_against_the_top_on_the_structures_mesh": 0.0, "parting_Mo1–F3_Å": 3.39, "forming_F3–H7_Å": 1.11, "bonded": "Mo to 1 Mo and 1 Si; F to 1 Si (×3)"}, "after": {"eV_against_the_top_on_the_structures_mesh": -0.35, "parting_Mo1–F3_Å": 4.42, "forming_F3–H7_Å": 0.95, "bonded": "Mo to 1 Mo and 2 Si; F to 1 Si (×2)"}}, "at_the_top": {"bonds_to_the_slab_Å": {"Mo1–Mo(s)": [2.43], "Mo1–Si(s)": [2.92], "F2–Si(s)": [1.75], "F3–Si(s)": [1.98], "F6–Si(s)": [1.83]}, "own_bonds_Å": {"Mo1–F2": 2.13, "Mo1–F4": 1.89, "Mo1–F5": 1.88, "Mo1–F6": 2.08, "F3–H7": 1.11}, "bader_charge_e": -1.6, "bader_charges_e": {"Mo1": 1.62, "F2": -0.84, "F3": -0.76, "F4": -0.63, "F5": -0.61, "F6": -0.8, "H7": 0.42}, "work_function_eV": {"clean": 5.07, "with_it": 5.27}, "d_band_centre_of_the_bonded_atoms_when_clean_eV": -0.1, "moment_of_the_cell_μB": 0.7, "largest_move_of_a_slab_atom_Å": 0.95, "wavenumbers_cm-1": "641i 63 87 108 126 142 151 157 192 200 227 231 270 327 407 409 439 564 621 642 1211", "structure_Å": "Mo1 0.00 0.00 1.32; F2 -1.49 -1.51 1.46; F3 3.38 -0.11 1.10; F4 -1.38 1.11 1.98; F5 1.14 -1.31 2.05; F6 1.31 1.54 1.79; H7 4.19 0.27 0.44; Mo(s) 0.19 0.04 -1.10; Si(s) 1.29 2.35 0.15; Si(s) -2.76 -1.63 0.26; Si(s) 2.58 -0.74 -0.60"}}, "notes_on_the_results": {"doubts": ["MoF5* moves an atom of the slab by 1.09 Å, so it doesn't simply lie on the face as that was cut.", "MoF4* moves an atom of the slab by 0.98 Å, so it doesn't simply lie on the face as that was cut.", "The top moves an atom of the slab by 0.95 Å, so it doesn't simply lie on the face as that was cut."]}, "run_times": ["a search for a fragment's poses with the learned potential PET-MAD (66 atoms): 1,379 s on 16 vCPUs (Intel Xeon).", "a search for a step's saddles with the learned potential PET-MAD (67 atoms): 4,749 s on 16 vCPUs (Intel Xeon).", "rev-vdW-DF2 search for a saddle and its ends in our DFT code, with the learned potential PET-MAD choosing the steps (67 atoms): 496 s on 16 vCPUs (AMD EPYC).", "rev-vdW-DF2 relaxation of a slab in our DFT code (60 atoms): 35 s on 16 vCPUs (Intel Xeon).", "rev-vdW-DF2 single point on a slab in our DFT code, with a search for lower electronic states, 3 runs (60 to 67 atoms): 17 to 202 s each on 16 vCPUs (AMD EPYC).", "r²SCAN+rVV10 single point on a slab in our DFT code, with a search for lower electronic states, 2 runs (60 to 67 atoms): 61 to 219 s each on 16 vCPUs (AMD EPYC).", "optB88-vdW single point on a slab in our DFT code, with a search for lower electronic states, 2 runs (60 to 67 atoms): 101 to 215 s each on 16 vCPUs (Intel Xeon).", "RPBE single point on a slab in our DFT code, with a search for lower electronic states, 2 runs (60 to 67 atoms): 34 to 84 s each on 16 vCPUs (AMD EPYC, Intel Xeon).", "searches for saddles and their ends with a learned potential, and not DFT (67 atoms): 31 s on one shared H100.", "rev-vdW-DF2 force constants of an adsorbate by finite differences in our DFT code, 2 runs (67 atoms): 268 to 302 s each on 16 vCPUs (AMD EPYC)."]}